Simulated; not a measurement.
{"formula": "Pd2AgAs", "space_group": "P4/mmm", "property": "electric field gradients and quadrupole couplings", "method": {"name": "r²SCAN", "program": "dft", "known_error": "In our tests on 74 crystals, 83 quadrupole couplings of various elements lay typically 10% from the measured ones, and within 25% four times in five, though small ones can be far off."}, "notes": ["The gradients are for atoms at rest. Vzz is the tensor's principal value of largest size. A coupling is the size of eQVzz/h, for the isotope's tabulated quadrupole moment Q (Stone, IAEA, INDC(NDS)-0833, 2021)."], "caution": "Some of these results are doubtful; see the notes after them.", "structure": {"cell": {"a": 3.109, "c": 6.617}, "sites": [["Pd", "2g", 0, 0, 0.2743], ["Ag", "1c", 0.5, 0.5, 0], ["As", "1d", 0.5, 0.5, 0.5]], "relaxed_in": "r²SCAN", "starting_structure": "a calculated one from the Alexandria database"}, "values": {"sites": {"Pd": {"Vzz_1e21_V_per_m2": null}, "Ag": {"Vzz_1e21_V_per_m2": 1.19, "asymmetry": 0.0}, "As": {"Vzz_1e21_V_per_m2": -2.62, "asymmetry": 0.0, "Vzz_axis": "along c", "isotope": "75As", "quadrupole_coupling_size_MHz": 19.7, "highest_NQR_line_MHz": 9.85}}}, "ground_state": {"method": "r²SCAN", "program": "dft", "energy_above_hull_meV_per_atom": 112, "magnetic_order": "none"}, "notes_on_the_results": {"notes": ["In 10²¹ V/m², Vzz comes out as +0.37 (asymmetry 0.00) at Pd. That isn't given as a value, since it's what is left of large parts that cancel, on which our codes have disagreed.", "By Löwdin's projections, As's p orbital along the axis of Vzz holds 1.19 electrons, and the two across it 1.08 each on average. These counts move charge from anions to cations, so they compare only between sites with like neighbours, and to about 0.03 electron. In our tests an imbalance of under 0.2 electron followed the gradient poorly.", "At Ag, a coarser mesh of k-points may change the gradient by up to a quarter, or by 0.04 × 10²¹ V/m² where it is small."]}, "run_times": {"this_property": ["r²SCAN single point with electric field gradients (4 atoms, 15,552 k-points): 27 s on 16 vCPUs (Intel Xeon).", "r²SCAN single point with electric field gradients (4 atoms, 6,084 k-points): 38 s on 4 vCPUs (Intel Xeon).", "r²SCAN single point (4 atoms, 3,150 k-points): 51 s on 4 vCPUs (Intel Xeon).", "Together these used 13 vCPU-minutes."]}}